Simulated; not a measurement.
{"formula": "C13H11N7O3", "space_group": "P2/c", "property": "band gap", "method": {"name": "HSE06, without phonons or spin–orbit coupling, but for the values that name the coupling", "program": "dft", "known_error": ""}, "notes": ["HSE06's band edges were sought on its k-mesh, at points where the ground state's bands lie at or near their edges, and where its own levels pointed to a narrower gap. So a place that symmetry doesn't fix is usually taken from those bands, and is only rough.", "Coordinates of k are in the reciprocal axes of the conventional cell."], "values": {"band_gap_eV": 3.2, "gap_type": "indirect, but nearly direct", "valence_top_at": "near k = (0.3, 0.5, −0.3)", "conduction_bottom_at": "zone-boundary point k = (0.5, 0.5, −1)", "least_direct_gap_eV": 3.22, "least_direct_gap_at": "zone-boundary point k = (0.5, 0.5, −1)", "band_gap_with_spin_orbit_eV": 3.2}, "structure": {"cell": {"a": 4.511, "b": 6.756, "c": 22.581, "beta": 104.15}, "sites": [["C", "2e", 0, 0.2607, 0.25], ["C", "4g", 0.1426, 0.4276, 0.7108], ["C", "4g", 0.2004, 0.123, 0.4528], ["C", "4g", 0.2668, 0.0199, 0.9134], ["C", "4g", 0.2999, 0.3167, 0.449], ["C", "4g", 0.4349, 0.0374, 0.3725], ["C", "4g", 0.4662, 0.3599, 0.4065], ["H", "2e", 0, 0.8182, 0.25], ["H", "4g", 0.1857, 0.1703, 0.9143], ["H", "4g", 0.2442, 0.4299, 0.4785], ["H", "4g", 0.2522, 0.2966, 0.1839], ["H", "4g", 0.4515, 0.5084, 0.0988], ["H", "4g", 0.4965, 0.0687, 0.8416], ["O", "2e", 0, 0.08, 0.25], ["O", "4g", 0.2644, 0.3384, 0.6761], ["N", "2e", 0, 0.6667, 0.25], ["N", "4g", 0.0354, 0.0888, 0.4976], ["N", "4g", 0.1394, 0.3692, 0.2132], ["N", "4g", 0.4667, 0.2232, 0.131]], "relaxed_in": "r²SCAN+rVV10", "starting_structure": "a measured one from the Crystallography Open Database"}, "ground_state": {"method": "r²SCAN+rVV10", "program": "dft", "energy_above_hull_meV_per_atom": 212, "band_gap_eV": 1.97, "magnetic_order": "none"}, "notes_on_the_results": {"notes": ["Spin–orbit coupling doesn't change the gap in r²SCAN on this structure, and so is taken not to change HSE06's.", "The remaining notes are on the crystal's structure and ground state.", "Its volume ends 8% smaller than in the measured structure from which it began. The calculation leaves out thermal and zero-point expansion."]}, "run_times": {"this_property": ["HSE06 single point with band energies (68 atoms, 18 k-points, bands at 7 k-points): 40 s on 32 vCPUs (Intel Xeon).", "r²SCAN single point, 2 runs (68 atoms): 8 s (18 k-points) and 24 s (60 k-points) on 16 vCPUs.", "r²SCAN single point with band energies, 3 runs (68 atoms, 18 k-points): from 7 s (bands at 10 k-points) to 43 s (bands at 58 k-points) on 16 vCPUs, summing to 82 s.", "r²SCAN+SOC single point with band energies (68 atoms, 18 k-points, with a search for the band edges over many further k-points): 41 s on 16 vCPUs (Intel Xeon).", "Together these used 63 vCPU-minutes.", "Of these, the runs added for a study of the band edges with spin–orbit coupling (methods run: r²SCAN, r²SCAN+SOC) used 41 vCPU-minutes.", "A calculation may also rest on runs that weren't added for it."]}}